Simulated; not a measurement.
{"molecule": "S3", "what": "The cross section and rate for the ionisation of trisulfur by electrons, with its polarisability, in the gas", "formula": "S3", "smiles": "[S-][S+]=S", "about": "Each species is calculated as one molecule in vacuum, in its lowest form found. Molecules are chosen to fill series, and some have never been made.", "method": {"structure": "The lowest form found of the neutral, a singlet, from starts that the learned potential OrbMol-v2 proposed. It was relaxed in ωB97X-D3(BJ), in PySCF.", "cross_section": "The binary-encounter-Bethe (BEB) model of Kim and Rudd (Phys. Rev. A 50, 3954), a formula with no fitted constant, on the binding and kinetic energies of Hartree–Fock orbitals from PySCF 2.15.1. Those are in def2-TZVP. The level with the largest share (94%) of the orbital that ωB97X-D3(BJ)'s ion lacks is moved to ωB97M-V's vertical ionisation energy, as is any that lies above that, and the others keep Hartree–Fock's energies, which are often too deep. The rates depend strongly on those levels, so they're rougher than the peak. It's the total over all the ions that a collision gives, but leaves out excitation followed by autoionisation. Orbitals of like energies are listed together. Atoms beyond Ne have that basis uncontracted, and SBKJC core potentials, after Huo and Kim (Chem. Phys. Lett. 319, 576). Ionisation from those cores is left out.", "on_G₀W₀'s_levels": "The same sum, on ωB97X-D3(BJ)'s orbitals in that basis, with their binding energies from PySCF's G₀W₀ (density-fitted, by analytic continuation), and with no level moved. Each estimates a band of the photoelectron spectrum, without spin–orbit coupling, though beyond about 20 eV a real band often breaks up into satellites. Levels that DFT puts deeper than 40 eV only keep DFT's energies, and are marked so. A level's make-up is Löwdin's, in the free atoms' orbitals.", "dipole_and_polarisability": "ωB97M-V without its VV10 term, in PySCF, with all electrons in x2c-TZVPPall and diffuse functions. The polarisability is the electronic part alone, from the dipole in small static fields."}, "checks_against_measurements": ["On 13 measured peak cross sections of main-group molecules (etchants, CO2 and halides of Si, Ga, Ge and Sn), BEB on Hartree–Fock's levels is off by a mean of 1.54 Å² (20.6%), and it misses the limits that were set beforehand (20% in values, 50% in their differences, and 85% of those with the right sign). Its mean signed error is -9.8%, and its largest is 3.71 Å². Its differences between related molecules are 38% off, and 10 of the 11 that are clearly not zero have the right sign. On those 13, BEB on G₀W₀'s levels is off by 22.7%, and misses the limits too. On 7 more (alcohols, oxides of nitrogen and C2H2), which are too few to judge, the two are off by 12.5% and 20.6%, or 16.1% and 19.5% with a rough value for SiMe4.", "The rates, and the cross sections away from the peak, aren't checked.", "On 240 measured photoelectron bands up to 20 eV, of 50 small closed-shell molecules with no metal (matched in order), G₀W₀ is off by a mean of 0.24 eV (1.6%) and at most 1.0 eV, which passes the limit of 3% that was set beforehand. On 58 measured first bands of closed shells, many with heavy atoms, G₀W₀ is off by a mean of 0.15 eV (1.3%) and at most 0.5 eV, which passes the limit of 3% that was set beforehand. Radicals' aren't checked.", "On 16 measured polarisabilities (of hydrides, halides, three metallocenes and OsO4), ωB97M-V is off by a mean of 0.31 Å³ (3.6%), which passes the limit of 6% that was set beforehand, as do its trends. It had no case like this one, so this counts as unchecked."], "doubts": ["Some of these results are doubtful; see the notes after them."], "vertical_ionisation_energy_eV": {"ωB97M-V": 9.67, "PBE0-D3(BJ)": 9.66, "r²SCAN-D4": 9.65, "B2GP-PLYP-D3(BJ)": 9.93, "CCSD(T)": 9.73}, "Hartree–Fock_orbitals_[binding_eV,kinetic_eV,electrons]": [[9.9, 18.7, 2], [10.4, 20.6, 4, "moved to the ionisation energy"], [14.4, 16.6, 2], [15.1, 18.4, 2], [15.5, 20.7, 2], [21.0, 15.4, 2], [26.6, 13.7, 2], [31.5, 10.9, 2]], "BEB_cross_section_Å²": {"10 eV": 0.14, "12 eV": 1.26, "15 eV": 2.79, "20 eV": 5.4, "30 eV": 8.53, "50 eV": 10.6, "70 eV": 10.7, "100 eV": 9.94, "200 eV": 7.38, "500 eV": 4.11, "1000 eV": 2.43}, "its_peak": {"eV": 60, "Å²": 10.8}, "BEB_rate_coefficient_for_Maxwellian_electrons_m³_per_s": {"kT = 2 eV": {"value": 5.4e-16, "with_the_methods'_highest_and_lowest_ionisation_energies": [4.8e-16, 5.4e-16]}, "kT = 3 eV": {"value": 3.8e-15, "with_the_methods'_highest_and_lowest_ionisation_energies": [3.4e-15, 3.8e-15]}, "kT = 5 eV": {"value": 2.1e-14, "with_the_methods'_highest_and_lowest_ionisation_energies": [1.9e-14, 2.1e-14]}, "kT = 10 eV": {"value": 9.1e-14, "with_the_methods'_highest_and_lowest_ionisation_energies": [8.8e-14, 9.1e-14]}}, "on_G₀W₀'s_levels": {"G₀W₀_levels_[binding_eV,kinetic_eV,electrons,make-up]": [[9.9, 20.9, 4, "95% S 3p"], [10.1, 19.3, 2, "97% S 3p"], [13.6, 17.1, 2, "98% S 3p"], [13.9, 18.4, 2, "88% S 3p"], [14.5, 20.7, 2, "77% S 3p"], [18.6, 15.6, 2, "78% S 3s, 21% S 3p"], [22.6, 13.8, 2, "70% S 3s, 29% S 3p"], [26.7, 11.0, 2, "84% S 3s"]], "BEB_cross_section_Å²": {"10 eV": 0.0466, "12 eV": 1.09, "15 eV": 2.75, "20 eV": 5.55, "30 eV": 9.01, "50 eV": 11.2, "70 eV": 11.3, "100 eV": 10.5, "200 eV": 7.76, "500 eV": 4.31, "1000 eV": 2.55}, "its_peak": {"eV": 60, "Å²": 11.4}, "BEB_rate_coefficient_for_Maxwellian_electrons_m³_per_s": {"kT = 2 eV": 4.9e-16, "kT = 3 eV": 3.6e-15, "kT = 5 eV": 2.1e-14, "kT = 10 eV": 9.4e-14}, "agreement": "Its first level, at 9.82 eV, is 2% above ωB97M-V's vertical ionisation energy. Its peak is 6% above that on Hartree–Fock's levels, and its rate at kT = 3 eV is 4% below theirs."}, "in_ωB97M-V": {"dipole_moment_D": 0.56, "mean_polarisability_Å³": 10.2}, "atoms_in_ωB97X-D3(BJ)_Å": "S 0.000 0.000 0.000; S -1.673 0.906 0.058; S -3.218 -0.196 -0.089", "notes_on_the_results": {"doubts": ["In the reference determinant of CCSD(T), S3 is a mixture of spins (⟨S²⟩ is 0.38, against 0.00 for a pure singlet), which makes CCSD(T) less sure.", "In the reference determinant of CCSD(T), S3⁺ at the neutral's structure is a mixture of spins (⟨S²⟩ is 1.10, against 0.75 for a pure doublet), which makes CCSD(T) and B2GP-PLYP-D3(BJ) less sure."]}, "run_times": ["ωB97X-D3(BJ) relaxations of a neutral species, with its vibrations, and its single points in four functionals and with spin–orbit coupling, and its ions at that structure, its Hartree–Fock orbitals and its dipole in small fields, in PySCF (3 atoms): 236 s on 4 vCPUs (AMD EPYC).", "a repeat of a neutral's Hartree–Fock orbitals, in PySCF (3 atoms): 23 s on 16 vCPUs (AMD EPYC).", "ωB97X-D3(BJ) single points of a neutral and its cation, with the neutral's Hartree–Fock orbitals and G0W0 levels, in PySCF (3 atoms): 38 s on 4 vCPUs (AMD EPYC)."]}